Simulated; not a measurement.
{"formula": "NiFe2Te2", "space_group": "Ibam", "property": "Bader charges", "method": {"name": "r²SCAN+rVV10, with Bader's analysis of the density", "program": "our DFT code", "known_error": "In our tests on over 100 crystals, our DFT code's and VASP's mean charges of an element differed by 0.01 e in the median, and by about 0.3 e at most, in perchlorates, where our DFT code's match a calculation with all the electrons."}, "notes": ["A Bader charge is not an oxidation state: in a salt it's usually smaller, and in an alloy it also counts how the atoms share the space.", "Our own script averages the atoms' charges, and gives any maximum of the density on a bond between two like atoms of a non-metal or metalloid to those atoms.", "Electrons between the atoms, as in an electride, count as an atom's unless the density has a maximum there.", "The values leave out spin–orbit coupling.", "The remaining notes are on the crystal's structure and ground state.", "r²SCAN+rVV10 can give a metal moments that are too large, or that the real one lacks, and can choose the wrong order."], "caution": "The crystal's structure or ground state is in some doubt; see the notes after the results.", "values": {"mean_charges_e": {"Ni": -0.15, "Fe": 0.49, "Te": -0.42}, "mean_basin_volumes_Å3": {"Ni": 11.7, "Fe": 12.4, "Te": 32.2}}, "structure": {"cell": {"a": 6.13, "b": 14.004, "c": 4.703}, "sites": [["Ni", "4a", 0, 0, 0.25], ["Fe", "8j", 0.1477, 0.4429, 0], ["Te", "8j", 0.2368, 0.1335, 0]], "relaxed_in": "r²SCAN+rVV10", "starting_structure": "a calculated one from the Alexandria database"}, "ground_state": {"method": "r²SCAN+rVV10", "program": "our DFT code", "energy_above_hull_meV_per_atom": 62, "magnetic_order": "antiferromagnetic"}, "notes_on_the_results": {"notes": ["The remaining notes are on the crystal's structure and ground state.", "In its magnetic order, a distortion shifts atoms by up to 0.07 Å, which is averaged out in the structure that is given.", "The ground state's bands, in r²SCAN+rVV10, touch or overlap only slightly, and that functional can close a real gap."]}, "run_times": {"this_property": ["Our DFT code, r²SCAN+rVV10 single point with Bader charges (20 atoms, 240 k-points, spin-polarised): 3.8 min on 16 vCPUs (Intel Xeon)."]}}